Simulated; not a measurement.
{"formula": "LaSc3Te6", "space_group": "P2_1/m", "property": "band gap under pressure", "method": {"name": "r²SCAN+rVV10, from cells of slightly less and more volume with the shape and atoms relaxed, at 0 K", "program": "dft", "known_error": "In our tests of r²SCAN on nine mostly stiff crystals without moments, the gap's dE/d ln V was on average 1.0 eV from the measured one and its dE/dP 7 meV per GPa, though a soft crystal's error per GPa can be many times that."}, "notes": ["The remaining notes are on the crystal's structure and ground state.", "The ground state's band edges weren't searched for again with spin–orbit coupling, so its gap with that may be too wide. The ground state's two gaps alone don't show whether spin–orbit coupling has inverted the bands."], "caution": "Some of these results are doubtful; see the notes after them.", "structure": {"cell": {"a": 12.098, "b": 4.25, "c": 12.357, "beta": 109.42}, "sites": [["La", "2e", 0.0519, 0.25, 0.2021], ["Sc", "2e", 0.1568, 0.25, 0.5864], ["Sc", "2e", 0.4434, 0.25, 0.3394], ["Sc", "2e", 0.68, 0.25, 0.001], ["Te", "2e", 0.1259, 0.25, 0.9681], ["Te", "2e", 0.3885, 0.25, 0.5574], ["Te", "2e", 0.4799, 0.25, 0.116], ["Te", "2e", 0.7264, 0.25, 0.77], ["Te", "2e", 0.7962, 0.25, 0.2514], ["Te", "2e", 0.9162, 0.25, 0.5868]], "relaxed_in": "r²SCAN+rVV10", "starting_structure": "a calculated one from the Alexandria database"}, "values": {"gap_slope_with_pressure_meV_per_GPa": -27.1, "gap_slope_with_log_volume_eV": 1.46, "least_direct_gap_slope_with_log_volume_eV": 1.29, "hydrostatic_bulk_modulus_GPa": 53.9}, "ground_state": {"method": "r²SCAN+rVV10", "program": "dft", "energy_above_hull_meV_per_atom": 32, "band_gap_eV": 0.22, "band_gap_with_spin_orbit_eV": 0.13, "magnetic_order": "none"}, "notes_on_the_results": {"notes": ["With 1% less and more volume (steps of 0.01 in ln V), and the shape and atoms relaxed, the pressure changes by +0.55 and −0.53 GPa, which is a bulk modulus of 53.9 GPa. Each 1% of volume changes a by 0.39%, b by 0.37% and c by 0.27%, and the angles too.", "The r²SCAN+rVV10 gap changes by −15 meV when squeezed and by +15 meV when stretched, so dE/d ln V is 1.46 eV and dE/dP is −27.1 meV per GPa.", "The least direct gap changes by −13 meV when squeezed and by +13 meV when stretched, so its dE/d ln V is 1.29 eV and its dE/dP is −23.9 meV per GPa.", "Spin–orbit coupling may invert the bands, and these values, which leave it out, could then be far off.", "The remaining notes are on the crystal's structure and ground state.", "In r²SCAN+rVV10, a gap as narrow as this crystal's is often half the real one, or less."]}, "run_times": {"this_property": ["r²SCAN+rVV10 relaxation in a fixed cell, 9 runs (20 atoms, 81 k-points): from 23 s (3 steps) to 89 s (5 steps) on 16 vCPUs, summing to 8.2 min.", "r²SCAN+rVV10 single point with band energies, 3 runs (20 atoms, 48 k-points): from 34 s (bands at 83 k-points) to 46 s (bands at 84 k-points) on 16 vCPUs (Intel Xeon), summing to 2.0 min.", "Together these used 2.7 vCPU-hours."]}}